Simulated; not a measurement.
{"formula": "Ba8AlSn2", "space_group": "C2/m", "property": "altermagnetism and spin splitting", "method": {"name": "r²SCAN", "program": "dft", "known_error": "Its classing of a given order agreed with a second analysis for all 137 antiferromagnets in our tests, so it is as sure as the calculated order and structure."}, "notes": ["The values leave out spin–orbit coupling."], "caution": "The crystal's structure or ground state is in some doubt; see the notes after the results.", "structure": {"cell": {"a": 21.688, "b": 5.953, "c": 8.167, "beta": 104.13}, "sites": [["Ba", "4i", 0.0932, 0, 0.4413], ["Ba", "4i", 0.1609, 0, 0.9532], ["Ba", "4i", 0.2921, 0, 0.695], ["Ba", "4i", 0.4682, 0, 0.2025], ["Al", "2a", 0, 0, 0], ["Sn", "4i", 0.3076, 0, 0.2796]], "relaxed_in": "r²SCAN", "starting_structure": "a calculated one from the Alexandria database"}, "values": {"is_altermagnet": false, "largest_spin_moment_within_a_sphere_μB": 0.28}, "ground_state": {"method": "r²SCAN", "program": "dft", "energy_above_hull_meV_per_atom": 41, "magnetic_order": "antiferromagnetic"}, "notes_on_the_results": {"notes": ["In the calculated order, spins are opposed in all of the Al–Ba1 pairs at 3.68 Å and in none of the Ba1–Ba1 pairs at 4.37 Å. An element's sites are numbered as they come in the structure. The real crystal's pattern can be another.", "It isn't an altermagnet, since a translation takes one spin's atoms to the other's, which makes the two spins' bands the same at every k-point. None of the orders that were searched is one.", "The remaining notes are on the crystal's structure and ground state.", "DFT often gives a metal weak moments that the real one lacks, so this one's may not be real."]}}